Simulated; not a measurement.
{"formula": "MgSnP2", "space_group": "I-42d", "property": "point defect", "of": {"defect": "Co on Sn's site"}, "method": {"name": "r²SCAN supercell at one k-point, searched from several starting structures in PBEsol, corrected for its size, and set against HSE06's band edges", "program": "VASP 6.6.1, with our DFT code for the band edges and the permittivity, and pydefect 0.10.1 for the correction", "known_error": "Twenty-nine levels of Ti to Cu, nearly all in tetrahedral semiconductors, were 0.2 eV from measured ones on average, but both in gaps of over 3.5 eV were 0.8 too high; formation energies were 0.5 eV off for Schottky and Frenkel pairs, nearly all in halides, and a like calculation of neutral oxygen vacancies was 0.8 eV off."}, "notes": ["Charges from +3 to −3 were calculated, in a supercell of 48 atoms whose images lie 11.0 Å apart. There, at one mean-value k-point, away from Γ, VASP relaxed 31 defect structures with PBEsol, and then, with r²SCAN, the best at each charge that the defect held. A relaxation stops, often at its first step in the second functional, once it is predicted to gain under 4 meV more in the first or 8 meV in the second, and that gain is counted. One that runs out of steps may have up to 50 meV left. The size correction (after Kumagai and Oba) uses a static permittivity of 10.4 to 11.1 by axis.", "The remaining notes are on the crystal's structure and ground state.", "The gap in r²SCAN is typically 20 to 30% too narrow, by our tests."], "caution": "Some of these results are doubtful; see the notes after them.", "structure": {"cell": {"a": 5.901, "c": 11.496}, "sites": [["Mg", "4a", 0, 0, 0], ["Sn", "4b", 0, 0, 0.5], ["P", "8d", 0.2537, 0.25, 0.125]], "relaxed_in": "r²SCAN", "starting_structure": "a calculated one from the Materials Project"}, "values": {"host_band_gap_eV": 2.09, "stable_charges": [1, 0, -1, -2], "transition_levels": [{"charges": "+1/0", "above_valence_band_eV": 0.5, "below_conduction_band_eV": 1.59}, {"charges": "0/-1", "above_valence_band_eV": 0.89, "below_conduction_band_eV": 1.21}, {"charges": "-1/-2", "above_valence_band_eV": 1.26, "below_conduction_band_eV": 0.83}], "formation_energy_with_fermi_level_at_valence_band_top_eV": {"+2": 3.07, "+1": 2.82, "0": 3.33, "-1": 4.21, "-2": 5.47, "-3": 8.24}, "formation_energy_with_fermi_level_in_mid_gap_eV": 3.17, "growth_for_these_energies": {"favours_the_defect": "most", "chemical_potentials_from_elements_at_0_K_eV": {"Co": -1.4, "Sn": 0.0}, "in_equilibrium_with": ["elemental Sn", "solid Mg₃P₂ from the Materials Project", "solid CoP₃ from the Materials Project"]}, "unpaired_electrons": {"+1": 0, "0": 1, "-1": null, "-2": 3}, "capture_of_a_carrier": {"charge_before": -2, "captures": "hole", "zero_phonon_line_eV": 1.26, "relaxation_energy_eV": 0.13, "mean_phonon_energy_meV": null, "huang_rhys_factor": null, "classical_barrier_to_nonradiative_capture_eV": null, "emission_peak_if_radiative_eV": 1.13, "emission_width_at_300_K_eV": 0.19}}, "ground_state": {"method": "r²SCAN", "program": "our DFT code", "energy_above_hull_meV_per_atom": 0, "magnetic_order": "none"}, "notes_on_the_results": {"notes": ["Aligned by the mean electrostatic potential, HSE06's valence-band top lies 0.27 eV below r²SCAN's, and its conduction-band bottom 0.06 eV above r²SCAN's, whose gap is 1.76 eV with the supercell's settings. These values leave out spin–orbit coupling, which hardly changes the ground state's gap. Unless it is said below, a deep level stays put while those edges move, so its depth changes by that edge's shift.", "At a charge of −1, with four unpaired electrons and 77% of the atoms' spin on one Co, it has 4 P at 2.30 Å, where Sn had 4 P at 2.52 Å. At a charge of −2, with three unpaired electrons and 88% of the atoms' spin on one Co, it has 4 P at 2.32 Å, where Sn had 4 P at 2.52 Å. At a charge of 0, with one unpaired electron and 82% of the atoms' spin on one Co, it has 4 P at 2.19 Å, where Sn had 4 P at 2.52 Å. At a charge of +1, it has 4 P at 2.15 to 2.17 Å, where Sn had 4 P at 2.52 Å.", "At a charge of −2 the defect can capture a hole from the valence-band top, which frees 1.26 eV. The atoms then move, by 1.2 amu^½ Å in mass-weighted distance, and give 0.13 eV to phonons, so the emission peaks at 1.13 eV. Of that relaxation, 0.05 eV is the correction for the cell's size, mostly for the ions' polarisation beyond it. The motion and its forces are only those within the cell. They relax too little within the cell for the phonons' energy to be told from noise, but by a classical estimate the band is 0.19 eV wide at half its height at 300 K. As it came, that energy is 35 meV, for a Huang–Rhys factor of 3.7, which is only for information. The two states' parabolas cross 2.5 eV up, which is the classical barrier to capture without light. Any error in HSE06's gap passes into these energies. This isn't the light of a transition within Co's own d or f shells, which wasn't calculated. With so little relaxation the barrier can't be told from noise either. In our tests in GaN, this method's emission peaks were 0.15 to 0.9 eV too low.", "Where Co has a partly filled d or f shell, its levels are less sure, since r²SCAN misplaces such a shell. The spin isn't settled, since with two unpaired electrons the charge of −1 lies only about 0.01 eV higher than with four.", "With the Fermi level at the valence-band top, the formation energy is 4.13 eV at a charge of +3. By these runs that charge is never stable, and in a larger cell the defect may not keep it.", "The size correction reaches 1.9 eV, so the energy at a charge of −3 is less sure. Only the nearest neighbours are listed, so longer bonds may be left out."]}, "run_times": {"this_property": ["Our DFT code, r²SCAN single point (8 atoms, 75 k-points): 9 s on 4 vCPUs (Intel Xeon Platinum 8488C).", "Our DFT code, HSE06 single point with band energies (8 atoms, 75 k-points, bands at 3 k-points): 26 s on 16 vCPUs (AMD EPYC).", "Our DFT code, r²SCAN single point with band energies (8 atoms, 5×5×5 k-mesh, bands at 4 k-points): 4 s on 4 vCPUs (AMD EPYC 9R45).", "Our DFT code, r²SCAN DFPT Γ-point phonons, permittivity and Born charges with their ground state (8 atoms, 75 k-points, 7×7×7 k-mesh for the density and further k-points of its own for the field's response): 73 s on 4 vCPUs (Intel Xeon 6975P-C).", "pydefect, finite-size charge corrections, 39 runs: 2 to 3 s each on 4 vCPUs, summing to 82 s.", "Its runs, timed or not, include those on the perfect crystal, and any on an element, but not those behind its hull of competing phases."]}}